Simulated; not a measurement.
{"formula": "TiTa2Si", "space_group": "Cmcm", "property": "optical response and colour of a metal", "method": {"name": "r²SCAN", "program": "dft", "known_error": "In our tests on 21 metals, its reflectance near 633 nm missed the measured one by 4 percentage points in the median, but by 19 to 28 in copper, TiN and AuAl₂, and in an earlier test by 38 in VN."}, "notes": ["The spectrum is that of independent particles, without local fields or spin–orbit coupling. The free electrons' damping isn't calculated, but taken as 0.1 eV. The transitions between bands are smeared by 0.1 eV, and their lifetimes, which would smooth peaks and dips, are left out.", "A reflectance is a flat surface's at normal incidence, and the colour is that of its mirror reflection in daylight. They and ε are means over polarisations. The film is free-standing and has that mean ε, and the sunlight is AM1.5G. The sphere is far smaller than the wavelength, and a value for a range is a mean over photon energy.", "The lowest plasmon is taken as the first energy at which ε₁ rises through zero with an ε₂ under 2, or under 5 if that zero is sharp. The strongest peak of energy loss can lie far higher. Over 8 eV ε₁ often grazes zero, so the plasmon can be many eV wide, and another zero could have counted. Its energy hasn't been tested against measurement."], "structure": {"cell": {"a": 3.457, "b": 9.706, "c": 8.026}, "sites": [["Ti", "4c", 0, 0.0506, 0.25], ["Ta", "8f", 0, 0.3608, 0.0468], ["Si", "4c", 0, 0.7591, 0.25]], "relaxed_in": "r²SCAN", "starting_structure": "a calculated one from the Alexandria database"}, "values": {"unscreened_plasma_energy_of_free_electrons_eV": 2.86, "least_unscreened_plasma_energy_over_polarisations_eV": 2.47, "polarisation_of_plasmon_and_onset": "along c", "lowest_plasmon_eV": 19.57, "interband_onset_eV": null, "reflectance_percent": {"450 nm": 51, "550 nm": 54, "633 nm": 54, "650 nm": 54}, "permittivity_at_633_nm": {"ε1": 2.2, "ε2": 24}, "interband_ε2": {"0.5 eV": 63, "0.75 eV": 43, "1 eV": 37, "1.25 eV": 35, "1.5 eV": 31, "2 eV": 23, "3 eV": 16, "5 eV": 11}, "colour_CIELAB": {"L*": 79, "a*": -1, "b*": 3, "C*": 3}, "sunlight_absorbed_by_an_opaque_piece_percent": 43, "daylight_through_a_10_nm_film_percent": 20, "width_of_hyperbolic_range_eV": 0.0, "absorption_of_a_small_sphere_in_water_um2_per_um3": {"400 to 700 nm": 13, "700 to 1350 nm": 4.3}, "mean_interband_ε2_from_800_to_2500_nm": 40}, "ground_state": {"method": "r²SCAN", "program": "dft", "energy_above_hull_meV_per_atom": 98, "magnetic_order": "none"}, "notes_on_the_results": {"notes": ["The free electrons' plasma energy is 2.86 eV (2.9 along a, 2.5 along b and 3.2 along c). The plasmon is given for light polarised along c, where the crystal conducts best. That polarisation's ε₁ first rises through zero at 0.95 eV, but with an ε₂ of 34 that is too damped to count as a plasmon. The lowest zero that is sharp, or has little loss, is the plasmon at 19.57 eV.", "For light polarised along c, the ε₂ of the transitions between bands is already over 1 at 0.3 eV, the lowest energy that is looked at, so no onset is given. A clear window, in which it stays under 1 just above the plasmon, is looked for only where the plasmon lies under 5 eV.", "At 633 nm, by axis, ε is 1.2 + 23i along a, 0.12 + 32i along b and 5.3 + 16i along c. Depending on the polarisation, it reflects 55% along a, 61% along b and 46% along c, a contrast of 15 points.", "The absorption of a small sphere of it in water has no strong, clear peak between 0.5 and 5 eV, but rises to 49 μm² per μm³ by 5 eV. The sphere's plasmon needs ε₁ near −3.5 and a small ε₂.", "From 1.97 eV to 2.84 eV, ε₁ is negative for one polarisation and positive for another, and that is the widest of several such stretches. But to count as hyperbolic it has to be larger in size than ε₂ in both, and no such range is 0.05 eV wide. Within that stretch it comes nearest at 2.44 eV, where ε is 0.46 + 20i along a, −5.0 + 20i along b and 6.1 + 21i along c."]}, "run_times": {"this_property": ["r²SCAN single point with independent-particle optics (8 atoms, 432 k-points, 216-point k-mesh for the optics, 114 bands, k·p interpolation between the k-points): 53 s on 4 vCPUs (AMD EPYC)."]}}